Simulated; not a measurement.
{"formula": "CuMg6ZnO8", "space_group": "P4/mmm", "property": "lattice thermal conductivity", "of": {"temperature_K": 300}, "method": {"name": "harmonic phonons by finite displacements in r²SCAN", "program": "Our DFT code for the forces and phonopy 4.13 for the interpolation, with our own scripts for the force constants and sums", "known_error": "In our tests of r²SCAN, 11 of 136 crystals with a measured structure had an imaginary mode, and in 7 crystals whose lowest mode was at 20i to 73i cm⁻¹, VASP's lay within 9 cm⁻¹ of it."}, "notes": ["The electrons are smeared by 0.15 eV, which weakens any anomaly that comes from the Fermi surface.", "The k-points can move a metal's low modes far: in our tests a denser mesh raised one by half in one metal, and made a large imaginary one real in another.", "The spectrum is that of this magnetic state, and weak moments that the real metal lacks could hide an instability.", "The remaining notes are on the crystal's structure and ground state.", "Without a U, r²SCAN can turn an insulating oxide or halide with moments into a metal.", "r²SCAN can give a metal moments that are too large, or that the real one lacks, and can choose the wrong order."], "caution": "Some of these results are doubtful; see the notes after them.", "values": {"conductivity_W_per_m_K": null}, "structure": {"cell": {"a": 4.224, "c": 8.388}, "sites": [["Cu", "1a", 0, 0, 0], ["Mg", "1b", 0, 0, 0.5], ["Mg", "1d", 0.5, 0.5, 0.5], ["Mg", "4i", 0, 0.5, 0.2475], ["Zn", "1c", 0.5, 0.5, 0], ["O", "2e", 0, 0.5, 0.5], ["O", "2f", 0, 0.5, 0], ["O", "2g", 0, 0, 0.2497], ["O", "2h", 0.5, 0.5, 0.2523]], "relaxed_in": "r²SCAN", "starting_structure": "a calculated one from the Alexandria database"}, "ground_state": {"method": "r²SCAN", "program": "our DFT code", "energy_above_hull_meV_per_atom": 36, "magnetic_order": "ferromagnetic", "kind_of_order_is_decided_in_this_method": false}, "notes_on_the_results": {"notes": ["No conductivity was calculated, since the Boltzmann equation needs every phonon to be real.", "The imaginary modes weren't calculated again with more k-points, although too few can make one where the bands are steep.", "There are imaginary modes at 4 of the 6 wavevectors that were calculated. The lowest calculated mode is 546i cm⁻¹ at A. It has 100% of its kinetic energy on O, and moves the atoms mostly perpendicular to c. O moves furthest. So in r²SCAN the crystal would distort at 0 K, but that functional can invent such a mode in a magnetic metal. In our test it gave a stable ferromagnet (hcp Co) a mode of about 250i cm⁻¹ in two codes, where PBEsol has a real one at 266 cm⁻¹.", "The remaining notes are on the crystal's structure and ground state.", "Another structure of this formula, one from the Materials Project in space group P4/mmm too but with its atoms arranged differently, lies 5 meV per atom below the crystal.", "The magnetic order is undecided, since the lowest states are too close to rank with confidence.", "The Cu ions lie on a symmetry axis and, by a rough count from the net moment, may have their d level partly filled, and no run started from a Jahn–Teller distortion that alternates from ion to ion. So r²SCAN could have missed a gap that needs such a distortion, or an order of the orbitals or charges.", "The ground state's Fermi level lies about 1.1 eV below a gap of about 1.4 eV, with 1 hole between them for every 16 atoms."]}, "run_times": {"this_property": ["Our DFT code, r²SCAN single point, 49 runs (spin-polarised): from 25 s (16 atoms, 512 k-points) to 3.8 min (32 atoms, 256 k-points) on 16 vCPUs, summing to 89 min.", "phonopy, phonon spectrum and thermal properties from given force constants (16 atoms): 2 s on 4 vCPUs (AMD EPYC).", "phonopy, phonon density of states from given force constants (16 atoms): 2 s on 4 vCPUs (AMD EPYC).", "Together these used 24 vCPU-hours."]}}